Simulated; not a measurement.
{"formula": "In2UTe3", "space_group": "C2/m", "property": "Bader charges", "method": {"name": "r²SCAN+rVV10, with Bader's analysis of the density", "program": "our DFT code", "known_error": "In our tests on over 100 crystals, our DFT code's and VASP's mean charges of an element differed by 0.01 e in the median, and by about 0.3 e at most, in perchlorates, where our DFT code's match a calculation with all the electrons."}, "notes": ["A Bader charge is not an oxidation state: in a salt it's usually smaller, and in an alloy it also counts how the atoms share the space.", "Our own script averages the atoms' charges, and gives any maximum of the density on a bond between two like atoms of a non-metal or metalloid to those atoms.", "Electrons between the atoms, as in an electride, count as an atom's unless the density has a maximum there.", "The values leave out spin–orbit coupling.", "The remaining notes are on the crystal's structure and ground state.", "A partly filled 5f shell has several states in r²SCAN, and a calculation can end in one that is up to 0.1 eV per atom above the lowest, with another gap and another ranking of the magnetic orders. In our tests, r²SCAN's volumes for metals with moments on uranium ran from 4% too small to 7% too large.", "DFT can miss strong correlation in the 5f bands of uranium, so the real states at the Fermi level may be quite different.", "r²SCAN+rVV10 can give a metal moments that are too large, or that the real one lacks, and can choose the wrong order."], "caution": "The crystal's structure or ground state is in some doubt; see the notes after the results.", "values": {"mean_charges_e": {"In": 0.54, "U": 1.68, "Te": -0.92}, "mean_basin_volumes_Å3": {"In": 28.6, "U": 23.8, "Te": 40.9}}, "structure": {"cell": {"a": 7.812, "b": 13.272, "c": 8.229, "beta": 107.24}, "sites": [["In", "2a", 0, 0, 0], ["In", "2d", 0, 0.5, 0.5], ["In", "4g", 0, 0.3403, 0], ["U", "4h", 0, 0.1697, 0.5], ["Te", "4i", 0.2212, 0, 0.7198], ["Te", "8j", 0.2442, 0.1768, 0.2646]], "relaxed_in": "r²SCAN+rVV10", "starting_structure": "a calculated one from the Alexandria database"}, "ground_state": {"method": "r²SCAN+rVV10", "program": "our DFT code", "energy_above_hull_meV_per_atom": 94, "magnetic_order": "ferromagnetic", "kind_of_order_is_decided_in_this_method": false}, "notes_on_the_results": {"notes": ["The remaining notes are on the crystal's structure and ground state.", "The ground state's moments on uranium are the spins alone, without the orbital moments that spin–orbit coupling brings. The real moments on uranium, and their order, may be quite different, and in many such metals they vanish.", "The magnetic order is undecided, since the lowest states are too close to rank with confidence."]}, "run_times": {"this_property": ["Our DFT code, r²SCAN+rVV10 single point with Bader charges (12 atoms, 288 k-points, spin-polarised): 5.2 min on 16 vCPUs (Intel Xeon)."]}}